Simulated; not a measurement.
{"formula": "Ni2IrPd", "space_group": "Pmmm", "property": "Mössbauer parameters", "of": {"nucleus": "193Ir"}, "method": {"name": "r²SCAN", "program": "dft", "known_error": "These runs use the DFT code's usual PAW data, as the ground state did."}, "notes": ["The hyperfine field rests on the calculated magnetic order, leaves out its orbital and dipolar parts, which can be as large, and isn't given as a value. It has hardly been tested at this nucleus, and may be several times off.", "Spin–orbit coupling is left out, which can move the gradients at and beside Ir. In our tests it moved some heavy elements' by next to nothing, and Bi's in Bi₂Se₃ by over half.", "The gradients are those of the magnetic state, whose order, uneven filling of the orbitals or slight distortion can give a site a gradient or an asymmetry that the structure's symmetry forbids.", "The remaining notes are on the crystal's structure and ground state.", "r²SCAN can give a metal moments that are too large, or that the real one lacks, and can choose the wrong order."], "values": {"sites": {"Ir": {"isomer_shift_mm_per_s": 0.69, "quadrupole_splitting_mm_per_s": 1.13, "Vzz_1e21_V_per_m2": 7.3, "asymmetry": 0, "Vzz_axis": "along b", "contact_hyperfine_field_T": null}}}, "structure": {"cell": {"a": 2.668, "b": 3.525, "c": 5.39}, "sites": [["Ni", "2q", 0, 0, 0.2373], ["Ir", "1f", 0.5, 0.5, 0], ["Pd", "1h", 0.5, 0.5, 0.5]], "relaxed_in": "r²SCAN", "starting_structure": "a calculated one from the Alexandria database"}, "ground_state": {"method": "r²SCAN", "program": "dft", "energy_above_hull_meV_per_atom": 72, "magnetic_order": "antiferromagnetic"}, "notes_on_the_results": {"notes": ["The parameters are for atoms at rest. Velocities are for the γ ray of 73 keV. The splitting has the sign of eQVzz, for the ground level's tabulated quadrupole moment Q of +751 mb (Stone, IAEA, INDC(NDS)-0833, 2021).", "At Ir the calculation gives a contact hyperfine field of zero.", "By Löwdin's projections in the DFT code, Ir's d orbitals hold 8.00 electrons, and dxy + dx²−y² − (dxz + dyz)/2 − dz² is −0.02, with z along the axis of Vzz. These counts move charge from anions to cations, so they compare only between sites with like neighbours, and to about 0.03 electron. A positive imbalance makes Vzz more positive, but uneven p orbitals, which aren't counted, often outweigh it.", "The isomer shift is against Ir metal, from the density at the nucleus by a straight line that is fitted to the measured shifts of 7 sites. So few sites make the known error itself unsure, and five of them are complex ions, which we calculated in salts of our own choice."]}, "run_times": {"this_property": ["r²SCAN single point with electric field gradients (8 atoms, 4,050 k-points, spin-polarised): 59 s on 16 vCPUs (Intel Xeon).", "r²SCAN single point with electric field gradients on a coarser k-mesh as a check (8 atoms, 1,728 k-points, spin-polarised): 33 s on 16 vCPUs (Intel Xeon).", "r²SCAN single point (8 atoms, 2,160 k-points, spin-polarised): 1.8 min on 16 vCPUs (Intel Xeon).", "Together these used 53 vCPU-minutes."]}}